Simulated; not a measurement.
{"formula": "KFePdO4", "space_group": "P2/m", "property": "a calculation that gave no result", "of": {"calculation": "magnetocrystalline anisotropy", "settings": {"functional": "r2SCAN", "self-consistent": false}}, "method": {"name": "magnetocrystalline anisotropy, for the crystal as relaxed in r²SCAN+U (U = 2.5 eV on Fe)", "program": "dft"}, "notes": ["The remaining notes are on the crystal's structure and ground state.", "In our tests on oxides, the gap in r²SCAN with a U missed measured ones by 0.5 eV on average, and was about as often too wide as too narrow.", "r²SCAN+U can choose the wrong magnetic order, or give one to a crystal that really has none."], "structure": {"cell": {"a": 5.227, "b": 3.055, "c": 6.494, "beta": 106.03}, "sites": [["K", "1a", 0, 0, 0], ["Fe", "1g", 0.5, 0, 0.5], ["Pd", "1f", 0, 0.5, 0.5], ["O", "2m", 0.2159, 0, 0.6631], ["O", "2n", 0.2748, 0.5, 0.3341]], "relaxed_in": "r²SCAN+U (U = 2.5 eV on Fe)", "starting_structure": "a calculated one, made by putting other elements into a structure from the Materials Project or the Crystallography Open Database and relaxing it with the learned potential PET-OMat"}, "ground_state": {"method": "r²SCAN+U", "program": "dft", "energy_above_hull_meV_per_atom": 0, "magnetic_order": "antiferromagnetic"}, "notes_on_the_results": {"notes": ["The anisotropy is not settled, since in r²SCAN the moments shrink to 0.98 μB or less, from 4.02 in the ground state.", "The remaining notes are on the crystal's structure and ground state.", "The crystal's relaxation began in space group P-1 with 7 atoms in the primitive cell, and ended within 0.03 Å of the higher symmetry of space group P2/m."]}, "run_times": {"this_calculation": ["r²SCAN single point with force-theorem magnetic anisotropy, stopped by an error (14 atoms, 48 k-points, spin-polarised): 27 s on 16 vCPUs (Intel Xeon).", "r²SCAN single point (14 atoms, 48 k-points, spin-polarised): 33 s on 4 vCPUs (Intel Xeon).", "Together these used 9.4 vCPU-minutes."]}}